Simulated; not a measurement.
{"formula": "YSc2Cu2", "space_group": "Cmcm", "property": "optical response and colour of a metal", "method": {"name": "r²SCAN", "program": "dft", "known_error": "In our tests on 21 metals, its reflectance near 633 nm missed the measured one by 4 percentage points in the median, but by 19 to 28 in copper, TiN and AuAl₂, and in an earlier test by 38 in VN."}, "notes": ["The spectrum is that of independent particles, without local fields or spin–orbit coupling. The free electrons' damping isn't calculated, but taken as 0.1 eV. The transitions between bands are smeared by 0.1 eV, and their lifetimes, which would smooth peaks and dips, are left out.", "A reflectance is a flat surface's at normal incidence, and the colour is that of its mirror reflection in daylight. They and ε are means over polarisations. The film is free-standing and has that mean ε, and the sunlight is AM1.5G. The sphere is far smaller than the wavelength, and a value for a range is a mean over photon energy.", "r²SCAN puts the filled d bands of Cu too high, so any transitions from them begin too low, in a true metal by some tenths of an eV.", "The lowest plasmon is taken as the first energy at which ε₁ rises through zero with an ε₂ under 2, or under 5 if that zero is sharp. The strongest peak of energy loss can lie far higher. Over 8 eV ε₁ often grazes zero, so the plasmon can be many eV wide, and another zero could have counted. Its energy hasn't been tested against measurement."], "structure": {"cell": {"a": 3.341, "b": 24.744, "c": 4.84}, "sites": [["Y", "4c", 0, 0.1409, 0.25], ["Sc", "4c", 0, 0.7699, 0.25], ["Sc", "4c", 0, 0.9541, 0.25], ["Cu", "4c", 0, 0.3597, 0.25], ["Cu", "4c", 0, 0.5406, 0.25]], "relaxed_in": "r²SCAN", "starting_structure": "a calculated one from the Alexandria database"}, "values": {"unscreened_plasma_energy_of_free_electrons_eV": 3.59, "least_unscreened_plasma_energy_over_polarisations_eV": 2.62, "polarisation_of_plasmon_and_onset": "along a", "lowest_plasmon_eV": 12.66, "interband_onset_eV": null, "reflectance_percent": {"450 nm": 39, "550 nm": 47, "633 nm": 49, "650 nm": 51}, "permittivity_at_633_nm": {"ε1": -2.7, "ε2": 11}, "interband_ε2": {"0.5 eV": 75, "0.75 eV": 54, "1 eV": 28, "1.25 eV": 17, "1.5 eV": 14, "2 eV": 11, "3 eV": 8.5, "5 eV": 7.6}, "plasmonic_quality_−ε1/ε2_at_633_nm": 0.24, "colour_CIELAB": {"L*": 74, "a*": 0, "b*": 8, "C*": 8}, "sunlight_absorbed_by_an_opaque_piece_percent": 42, "daylight_through_a_10_nm_film_percent": 40, "width_of_hyperbolic_range_eV": 0.0, "absorption_of_a_small_sphere_in_water_um2_per_um3": {"400 to 700 nm": 25, "700 to 1350 nm": 7.7}, "mean_interband_ε2_from_800_to_2500_nm": 34}, "ground_state": {"method": "r²SCAN", "program": "dft", "energy_above_hull_meV_per_atom": 62, "magnetic_order": "none"}, "notes_on_the_results": {"notes": ["The free electrons' plasma energy is 3.59 eV (4.1 along a, 2.6 along b and 3.9 along c). The plasmon is given for light polarised along a, where the crystal conducts best. That polarisation's ε₁ first rises through zero at 2.57 eV, but with an ε₂ of 8.1 that is too damped to count as a plasmon. The lowest zero that is sharp, or has little loss, is the plasmon at 12.66 eV.", "For light polarised along a, the ε₂ of the transitions between bands is already over 1 at 0.3 eV, the lowest energy that is looked at, so no onset is given. A clear window, in which it stays under 1 just above the plasmon, is looked for only where the plasmon lies under 5 eV.", "At 633 nm, depending on the polarisation, it reflects 49% along a, 46% along b and 53% along c, a contrast of 7 points.", "The absorption of a small sphere of it in water has no strong, clear peak between 0.5 and 5 eV, but rises to 63 μm² per μm³ by 5 eV. The sphere's plasmon needs ε₁ near −3.5 and a small ε₂.", "From 4.01 eV to 4.65 eV, ε₁ is negative for one polarisation and positive for another, and that is the widest of several such stretches. But to count as hyperbolic it has to be larger in size than ε₂ in both, and no such range is 0.05 eV wide. Within that stretch it comes nearest at 4.08 eV, where ε is 1.1 + 8.6i along a, −0.21 + 8.5i along b and 0.45 + 7.8i along c."]}, "run_times": {"this_property": ["r²SCAN single point with independent-particle optics (10 atoms, 405 k-points, 162 bands, k·p interpolation between the k-points): 3.1 min on 4 vCPUs (AMD EPYC)."]}}